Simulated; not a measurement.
{"formula": "Li4Ca2ThAs4", "space_group": "Immm", "property": "band gap", "method": {"name": "HSE06, without phonons or spin–orbit coupling, but for the values that name the coupling", "program": "dft", "known_error": "In our tests on 27 semiconductors to which it gave under 1 eV, HSE06 missed the measured gap by 0.2 eV on average."}, "notes": ["HSE06's band edges were sought on its k-mesh, at points where the ground state's bands lie at or near their edges, and where its own levels pointed to a narrower gap. So a place that symmetry doesn't fix is usually taken from those bands, and is only rough.", "The change that spin–orbit coupling makes to the gap is from HSE06 made self-consistent with it.", "Coordinates of k are in the reciprocal axes of the conventional cell."], "values": {"band_gap_eV": 0.59, "gap_type": "indirect", "valence_top_at": "near k = (0.2, 0, 0)", "conduction_bottom_at": "Γ", "least_direct_gap_eV": 0.97, "least_direct_gap_at": "Γ", "band_gap_with_spin_orbit_eV": 0.58, "least_direct_gap_with_spin_orbit_eV": 0.91}, "structure": {"cell": {"a": 4.161, "b": 7.738, "c": 13.983}, "sites": [["Li", "8l", 0, 0.1898, 0.1798], ["Ca", "4i", 0, 0, 0.3831], ["Th", "2b", 0, 0.5, 0.5], ["As", "4g", 0, 0.2717, 0], ["As", "4j", 0.5, 0, 0.2215]], "relaxed_in": "r²SCAN", "starting_structure": "a calculated one, made by putting other elements into a structure from the Materials Project or the Crystallography Open Database and relaxing it with the learned potential PET-OMat"}, "ground_state": {"method": "r²SCAN", "program": "dft", "energy_above_hull_meV_per_atom": 22, "band_gap_eV": 0.52, "band_gap_with_spin_orbit_eV": 0.5, "magnetic_order": "none"}, "run_times": {"this_property": ["HSE06 single point with band energies, 2 runs (11 atoms): 9 s (16 k-points, bands at 1 k-point) and 38 s (80 k-points, bands at 2 k-points) on 16 vCPUs (Intel Xeon).", "HSE06+SOC single point with band energies (11 atoms, 16 k-points, bands at 1 k-point): 69 s on 16 vCPUs (Intel Xeon).", "Together these used 31 vCPU-minutes."]}}